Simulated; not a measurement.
{"formula": "Hf3SnO8", "space_group": "P2", "property": "Pockels effect", "method": {"name": "r²SCAN perturbation theory for χ⁽²⁾, the Raman tensors, the Born charges and the vibrations at Γ, in a clamped cell at 0 K and at low optical frequency", "program": "The DFT code, with our own scripts for combining those by Veithen, Gonze and Ghosez's formula", "known_error": "In our tests on ten bulk crystals with gaps over 1.5 eV in r²SCAN, a main entry was typically 16% from the measured one and 0.6 to 1.3 times it, but three or four times off against films of AlN and GaN, and other entries were rougher."}, "notes": ["r is in Voigt's notation, with x, y and z along a, b and c. Symmetry gives the entries that aren't listed, and all change sign in the inverted crystal.", "Each largest value is over all polarisations of the light and directions of the field. The field's sense, which isn't given, is the one that makes r positive, and its parts' signs follow that.", "A field E changes the refractive index n by −n³rE/2.", "The electrons' and the ions' parts are given for the six largest entries only.", "Where a cation has a lone pair, as Pb, Bi and Sn can, r²SCAN can greatly overstate the polar distortion, as it did in PbTiO₃ and Sn₂P₂S₆.", "The values leave out spin–orbit coupling.", "The remaining notes are on the crystal's structure and ground state.", "The gap in r²SCAN is typically 20 to 30% too narrow, by our tests."], "structure": {"cell": {"a": 4.882, "b": 5.728, "c": 5.217, "beta": 90.51}, "sites": [["Hf", "1a", 0, 0, 0], ["Hf", "1b", 0, 0.6424, 0.5], ["Hf", "1c", 0.5, 0.4998, 0], ["Sn", "1d", 0.5, 0.1474, 0.5], ["O", "2e", 0.2208, 0.7115, 0.83], ["O", "2e", 0.231, 0.9239, 0.329], ["O", "2e", 0.2729, 0.4225, 0.3251], ["O", "2e", 0.2752, 0.2105, 0.8249]], "relaxed_in": "r²SCAN", "starting_structure": "a calculated one from the Materials Project"}, "values": {"largest_r_pm_per_V": 1.49, "largest_n3r_pm_per_V": 12.7, "largest_n3r_over_the_permittivity_along_the_field_pm_per_V": 0.77, "of_the_largest_r": {"light_polarised": "along b", "field": "along b", "electrons_part_pm_per_V": 0.07, "ions_part_pm_per_V": 1.42, "clamped_permittivity_along_the_field": 16.6, "vibrations_that_give_most": [{"frequency_cm-1": 426, "part_pm_per_V": 1.18, "kinetic_energy": "98% on O"}, {"frequency_cm-1": 277, "part_pm_per_V": 1.09, "kinetic_energy": "82% on O and 13% on Sn"}, {"frequency_cm-1": 441, "part_pm_per_V": -0.58, "kinetic_energy": "97% on O"}]}, "r_pm_per_V": {"r22": 1.49, "r63": -0.65, "r43": 0.44, "r32": 0.38, "r12": -0.34, "r61": 0.2, "r41": -0.2, "r52": -0.12}, "electrons_parts_pm_per_V": {"r22": 0.07, "r63": -0.06, "r43": -0.06, "r32": -0.06, "r12": 0.03, "r61": 0.03}, "ions_parts_pm_per_V": {"r22": 1.42, "r63": -0.59, "r43": 0.51, "r32": 0.44, "r12": -0.37, "r61": 0.18}, "refractive_indices_for_light_polarised": {"along b": 2.043, "at θ = 88° from z and φ = 180° from x": 2.078, "at θ = 2° from z and φ = 0° from x": 2.111}}, "ground_state": {"method": "r²SCAN", "program": "dft", "energy_above_hull_meV_per_atom": 34, "magnetic_order": "none"}, "notes_on_the_results": {"notes": ["The electrons' response keeps r²SCAN's own gap, which is about 4.5 eV on its k-mesh, though a mesh can miss the band edges. The cell is clamped, as above its acoustic resonances, so the part that a piezoelectric strain adds is left out.", "The product n³r is largest for about the same light and field as r.", "The ratio of n³r to the clamped permittivity along the field is largest for about the same light and field as r."]}, "run_times": {"this_property": ["r²SCAN DFPT Raman tensors and χ⁽²⁾ with their ground state (12 atoms, 36 k-points, 80-point k-mesh for the density and further k-points of its own for the field's response): 8 s on one H100 GPU.", "r²SCAN DFPT Γ-point phonons, permittivity and Born charges with their ground state (12 atoms, 72 k-points, further k-points of its own for the field's response): 28 s on 16 vCPUs (AMD EPYC).", "Together these used 7.5 vCPU-minutes and 8 s of an H100."]}}